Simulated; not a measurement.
{"formula": "Ir0.5Ti0.5O2", "space_group": "P4_2/mnm", "property": "random alloy", "of": {"alloy": "Ir1-xTixO2", "x": 0.5}, "method": {"name": "r²SCAN on a special quasirandom cell of 60 atoms, at 0 K and without the entropy of mixing", "program": "The DFT code (the second only in the runs whose times name it), and icet 4.0 for the arrangement", "known_error": "We have no test on such alloys, and in our tests on six alloys of two metals, the mixing energy missed the measured or fitted one by 17 meV per atom on average, and by 48 in Cu–Au."}, "notes": ["In our tests on metals, r²SCAN made strong magnets' moments 14% too large on average, and gave moments to many that have no magnetic order, which can also shift a mixing energy.", "Without a U, r²SCAN's gap in a compound with moments on an open d shell can be several times too narrow, or missing.", "Spin–orbit coupling is left out, though it is strong on Ir, and can change or remove the moments, and with them the order and any gap.", "The distances are means over each shared site's 6 nearest atoms.", "The formation energy is relative to fcc Ir, ω-Ti (lower in r²SCAN than its usual form) and O₂ molecules.", "The TiO₂ on the hull lies 14 meV per atom below its usual form, which is in space group P4_2/mnm (COD 9001681).", "Our list of phases has no other structure of this formula, so none was compared."], "caution": "Some of these results are doubtful; see the notes after them.", "structure": {"cell": {"a": 4.572, "c": 3.035}, "sites": [[{"Ir": 0.5, "Ti": 0.5}, "2a", 0, 0, 0], ["O", "4f", 0.304, 0.304, 0]], "relaxed_in": "r²SCAN", "starting_structure": "one between the relaxed IrO2 and TiO2, both begun in the structure of IrO2, which is a measured one from the Crystallography Open Database"}, "values": {"mixing_energy_meV_per_atom": 41.1, "interaction_parameter_eV_per_shared_site": 0.493, "formation_energy_eV_per_atom": -2.089, "net_spin_moment_μB_per_atom": 0.04, "mean_sizes_of_spin_moments_in_atomic_spheres_μB": {"Ir": 0.14}, "density_g_per_cm3": 7.96, "volume_Å3_per_atom": 10.58, "volume_above_vegards_law_percent": 0.6, "mean_nearest_neighbour_distances_Å": {"Ir–O": 1.98, "Ti–O": 1.96}}, "ground_state": {"method": "r²SCAN", "program": "dft", "energy_above_hull_meV_per_atom": 48}, "notes_on_the_results": {"notes": ["The cell has no gap in r²SCAN, so HSE06 wasn't run.", "By a learned potential, TiO2 would distort in this structure and gain 1 meV per atom. Its energy and volume leave that out, while the alloy's cell was free to distort, so the mixing energy may be too low, and the departure from Vegard's law may be the distortion's.", "Among measured and predicted phases the hull is of IrO2 (P4_2/mnm) and TiO2 (I4_1/amd), and lies 7 meV per atom below the end members in this structure, from which the mixing energy is taken.", "The mixing energy takes the end members on the cell's own k-points, and would be 41.2 meV per atom with them on their usual meshes. In our tests on small cells of metals, the k-points left errors of up to 4 meV per atom in the mixing energy.", "Neither end member was found to have moments. The cell was first relaxed without spin, and then again from 3 μB on each Ir, all parallel. That ended 1.3 meV per atom lower, and gives the values. No other start was tried, so a lower state may exist. A run without spin in both builds of the DFT code puts its energy on the end members' scale, which shifts it by 0.02 meV per atom.", "The structure is the supercell's average, in IrO2's symmetry, and the atoms lie up to 0.12 Å from its sites. A learned potential took the relaxation's first steps, and DFT finished it."]}, "run_times": {"this_property": ["r²SCAN single point, 13 runs: from 2 s (6 atoms, 432 k-points, light settings) to 87 s (12 atoms, 216 k-points, spin-polarised, light settings) on 4 vCPUs, summing to 6.2 min.", "r²SCAN single point, 4 runs: from 7 s (12 atoms, 216 k-points, spin-polarised, light settings) to 6.4 min (60 atoms, 168 k-points) on 16 vCPUs, summing to 7.0 min.", "r²SCAN relaxation, 3 runs: from 12 s (6 atoms, 588 k-points, spin-polarised, 5 steps) to 12 min (60 atoms, 80 k-points, 6 steps) on 16 vCPUs (AMD EPYC), summing to 13 min.", "r²SCAN relaxation, 3 runs (6 atoms): from 2 s (90 k-points, 2 steps) to 10 s (72 k-points, 7 steps) on 4 vCPUs, summing to 19 s.", "r²SCAN single point with band energies, 3 runs (6 atoms): from 2 s (144 k-points, bands at 13 k-points) to 17 s (648 k-points, bands at 312 k-points) on 4 vCPUs, summing to 22 s.", "r²SCAN single point with density of states (6 atoms, 441 k-points, 3,528-point k-mesh for the density of states): 6 s on 4 vCPUs (AMD EPYC).", "r²SCAN+SOC single point with density of states (6 atoms, 441 k-points, 3,528-point k-mesh for the density of states): 22 s on 16 vCPUs (AMD EPYC).", "The learned potential PET-MAD, first guess at the structure, which DFT may not use (6 atoms): 7 s on 4 vCPUs (AMD EPYC).", "The learned potential PET-MAD, relaxations of the shaken end members, with the choice of their supercell (60 atoms): 23 s on 4 vCPUs (Intel Xeon).", "icet and the learned potential PET-MAD, search for a special quasirandom structure, and its relaxation to start DFT from (60 atoms): 24 s on 4 vCPUs (Intel Xeon).", "r²SCAN relaxation, unconverged, 3 runs (60 atoms, 80 k-points, 6 steps): 13 to 15 min each on 16 vCPUs (AMD EPYC), summing to 42 min.", "r²SCAN single point, 2 runs (60 atoms, spin-polarised): 9.2 min (80 k-points) and 14 min (168 k-points) on 16 vCPUs (Intel Xeon).", "r²SCAN single point (60 atoms, 80 k-points): 8.1 min on 4 vCPUs (Intel Xeon).", "r²SCAN relaxation (60 atoms, 80 k-points, spin-polarised, 6 steps): 26 min on 16 vCPUs (Intel Xeon).", "Together these used 31 vCPU-hours.", "Of these, the runs added for a random alloy's supercell used 30 vCPU-hours.", "Its runs, timed or not, include those on its pure end members."]}}